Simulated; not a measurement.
{"formula": "AgInS2", "space_group": "I-42d", "property": "band gap's change with temperature", "method": {"name": "the non-adiabatic theory of Allen, Heine and Cardona, with r²SCAN's electrons and harmonic phonons from displaced atoms in a supercell", "program": "VASP 6.6.1, with our DFT code for the Born charges and the electronic permittivity; UPET 0.3.1 for the learned potentials; phonopy 4.13.0 to test the phonons; and our own scripts for the force constants, the longest polar waves and Fröhlich's estimate", "known_error": "In our tests on tetrahedral group IV, III–V and II–VI semiconductors, 12 slopes near 300 K were typically 12% off measurement, mostly too gentle, and 15 zero-point shifts 40% off (most against the values in Miglio et al., arXiv:2011.12765), mostly too large in size, but other crystals may err far more: in LiH the method missed nearly all of the gap's measured fall from 0 to 300 K."}, "notes": ["Each shift, and each change of the cell, is from the static crystal, whose atoms are at rest. A band edge's shift is positive upward in energy. The edges' wave vectors are the ground state's, and a real or warm crystal may order its valleys otherwise. Excitons, spin–orbit coupling and the phonons' anharmonicity are left out.", "The phonons were calculated in one supercell, of 64 atoms and with one wave vector for its electrons, and interpolated to a mesh of 16×16×16, with a correction for longer polar waves.", "The interpolation has the atoms' dipoles but not their quadrupoles, which overstates the piezoelectric coupling to sound, and can steepen the gap's fall by a few hundredths of a meV/K.", "The real gap of some compounds of Ag widens with warming. If this is such a crystal, even the slope's sign may be wrong. After our tests, and with our DFT code, this method gave PbTe +0.03 meV/K in all and −0.08 at a fixed lattice, against a measured +0.3 to +0.5 (quoted in arXiv:1809.02643).", "Fröhlich's binding, αħω, is what the field of the polar phonons alone would give a carrier at its band edge, and is only for comparison. Its mass is the square of the mean of √m over directions and over the edge's bands, a polar phonon's energy from the edge.", "The remaining notes are on the crystal's structure and ground state.", "r²SCAN puts Cu's and Ag's filled d levels too high, so such a compound's gap is typically 0.6 to 1.1 eV too narrow, and can close."], "caution": "Some of these results are doubtful; see the notes after them.", "values": {"slope_at_300_K_meV_per_K": null, "zero_point_shift_meV": null, "shift_at_300_K_meV": null, "change_from_0_to_300_K_meV": null, "band_gap_at_300_K_in_r²SCAN_eV": null, "by_vibrations_at_a_fixed_lattice": {"slope_at_300_K_meV_per_K": -0.05, "zero_point_shift_meV": -61, "shift_at_300_K_meV": -53}, "valence_edge_at_a_fixed_lattice": {"at": "Γ", "slope_at_300_K_meV_per_K": -0.03, "zero_point_shift_meV": 33, "shift_at_300_K_meV": 11}, "conduction_edge_at_a_fixed_lattice": {"at": "Γ", "slope_at_300_K_meV_per_K": -0.08, "zero_point_shift_meV": -28, "shift_at_300_K_meV": -42}, "frohlich_coupling": {"hole": 0.76, "electron": 0.36}, "frohlich_binding_meV": {"hole": 26, "electron": 12}, "frohlich_mass_m_e": {"hole": 0.61, "electron": 0.13}, "mean_electronic_permittivity": 6.6, "mean_static_permittivity": 9.8, "mean_polar_phonon_meV": 34, "mean_phonon_meV": 21, "rms_displacement_along_one_axis_pm": {"S": {"0 K": 5.5, "300 K": 13.0}, "Ag": {"0 K": 5.8, "300 K": 19.3}, "In": {"0 K": 4.3, "300 K": 12.3}}}, "structure": {"cell": {"a": 5.898, "c": 11.327}, "sites": [["Ag", "4a", 0, 0, 0], ["In", "4b", 0, 0, 0.5], ["S", "8d", 0.2619, 0.25, 0.125]], "relaxed_in": "r²SCAN", "starting_structure": "a measured one from the Crystallography Open Database"}, "measured": ["The measured band gap is 1.87 eV, at room temperature, taken here to be of the form with space group I-42d (quoted by Baimuratov et al., arXiv:1904.04016, 2019).", "A measured gap includes the effects of vibrations and of spin–orbit coupling, which usually narrow it, and an optical one is lower again by the exciton's binding. Where the gap is indirect, a value that isn't said to be direct or indirect may be the lowest direct gap."], "ground_state": {"method": "r²SCAN", "program": "our DFT code", "energy_above_hull_meV_per_atom": 0, "band_gap_eV": 0.82, "magnetic_order": "none"}, "notes_on_the_results": {"notes": ["The thermal expansion is left out, since in the learned potential PET-OMAD, which relaxes the structure in place of DFT, some modes change so steeply with strain that the approximation fails by 300 K, as it does near a soft mode or in a very anharmonic crystal.", "Taken at face value it gives a mean linear coefficient of −1.8 × 10⁻⁶/K.", "Without the expansion there are no totals, and the values at a fixed lattice aren't those of a real crystal.", "Halving that mesh moves the shifts at 0 and 300 K by 11 and 1 meV, and the slope by 0.04 meV/K.", "Ag moves so far that anharmonicity, which is left out, probably matters at 300 K.", "In VASP's runs for the vibrations, the gap between the wave vectors of the ground state's edges is 0.80 eV before any shift."]}, "run_times": {"this_property": ["Our DFT code, r²SCAN single point (8 atoms, 147 k-points): 16 s on 4 vCPUs (Intel Xeon).", "Our DFT code, r²SCAN DFPT permittivity and Born charges with their ground state, 2 runs (8 atoms): 4.0 min (147 k-points, 256-point k-mesh for the field's response in a reduced basis) and 16 min (432 k-points, 1,344-point k-mesh for the field's response in a reduced basis) on 16 vCPUs.", "The learned potential PET-OMAD, relaxation, and quasi-harmonic phonons in supercells (8-atom unit cell): 1.7 min on 4 vCPUs (Intel Xeon)."]}}